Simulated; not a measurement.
{"formula": "TmMnO3", "space_group": "P6_3cm", "property": "Bader charges", "method": {"name": "r²SCAN+U (U = 1.7 eV on Mn), with Bader's analysis of the density", "program": "our DFT code", "known_error": "In our tests on ten compounds of lanthanides with 4f in the core, our DFT code's charge on the lanthanide was 0.03 to 0.08 e higher than VASP's, and no other element's differed by more."}, "notes": ["A Bader charge is not an oxidation state: in a salt it's usually smaller, and in an alloy it also counts how the atoms share the space.", "Our own script averages the atoms' charges, and gives any maximum of the density on a bond between two like atoms of a non-metal or metalloid to those atoms.", "The remaining notes are on the crystal's structure and ground state.", "Tm is calculated as trivalent, with its 4f electrons held in the core, so their moment and levels are left out. Its PAW file is pslibrary's, regenerated with an added f projector that was set by agreement with VASP.", "Tm's empty 4f level may really lie below the conduction band, and narrow the gap.", "In our tests on oxides, the gap in r²SCAN with a U missed measured ones by 0.5 eV on average, and was about as often too wide as too narrow.", "r²SCAN+U can choose the wrong magnetic order, or give one to a crystal that really has none."], "caution": "The crystal's structure or ground state is in some doubt; see the notes after the results.", "values": {"mean_charges_e": {"Tm": 2.21, "Mn": 1.79, "O": -1.34}, "mean_basin_volumes_Å3": {"Tm": 11.8, "Mn": 9.1, "O": 13.0}}, "structure": {"cell": {"a": 6.046, "c": 11.359}, "sites": [["Tm", "2a", 0, 0, 0], ["Tm", "4b", "1/3", "2/3", 0.0454], ["Mn", "6c", 0.3335, 0, 0.2758], ["O", "2a", 0, 0, 0.3014], ["O", "4b", "1/3", "2/3", 0.254], ["O", "6c", 0.3048, 0, 0.1111], ["O", "6c", 0.3614, 0, 0.4401]], "relaxed_in": "r²SCAN+U (U = 1.7 eV on Mn)", "starting_structure": "a calculated one from the Materials Project"}, "ground_state": {"method": "r²SCAN+U", "program": "our DFT code", "energy_above_hull_meV_per_atom": 0, "magnetic_order_without_4f_moments": "ferrimagnetic", "kind_of_order_is_decided_in_this_method": false}, "notes_on_the_results": {"notes": ["The remaining notes are on the crystal's structure and ground state.", "The magnetic order is undecided, since the lowest states are too close to rank with confidence.", "The gap depends on the order: in r²SCAN+U and on the same k-points, another state, with opposed spins and no net moment, has a gap that is 0.05 eV wider."]}, "run_times": {"this_property": ["Our DFT code, r²SCAN+U single point with Bader charges (30 atoms, 144 k-points, spin-polarised): 95 s on 16 vCPUs (AMD EPYC)."]}}